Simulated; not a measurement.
{"formula": "EuIr2Ge2", "space_group": "I4/mmm", "property": "Mössbauer parameters", "of": {"nucleus": "151Eu"}, "method": {"name": "r²SCAN", "program": "dft", "known_error": "In our tests its isomer shifts missed 26 measured ones by 1.3 mm/s on average, of a range of 14."}, "notes": ["The parameters are for atoms at rest. Velocities are for the γ ray of 21.54 keV. The coupling is eQVzz, for the ground level's tabulated quadrupole moment Q of +903 mb (Stone, IAEA, INDC(NDS)-0833, 2021).", "The isomer shift is against EuF₃, from the density at the nucleus by a straight line that is fitted to the measured shifts of 26 sites. It spreads the shifts of Eu(II) about half as widely again as they are measured. For Eu(III) it has held only in oxides and a fluoride. Beside Cl and Br, r²SCAN left that ion partly divalent, and its shift 4 mm/s too low. We haven't compared this nucleus's calculated couplings with measured ones.", "Spin–orbit coupling is left out, which can move the gradients at and beside Eu and Ir. In our tests it moved some heavy elements' by next to nothing, and Bi's in Bi₂Se₃ by over half.", "The gradients are those of the magnetic state, whose order, uneven filling of the orbitals or slight distortion can give a site a gradient or an asymmetry that the structure's symmetry forbids.", "In a metal, Eu that is really trivalent or of intermediate valence can come out too nearly divalent, with a shift that is several mm/s too low.", "The remaining notes are on the crystal's structure and ground state.", "r²SCAN puts Eu's filled 4f levels too high, which narrows the gap of a compound of divalent Eu or closes it, and its volume can be 5% too small.", "r²SCAN can choose the wrong magnetic order in a metal."], "caution": "The crystal's structure or ground state is in some doubt; see the notes after the results.", "values": {"sites": {"Eu": {"isomer_shift_mm_per_s": -8.5, "quadrupole_coupling_mm_per_s": -14.36, "Vzz_1e21_V_per_m2": -11.4, "asymmetry": 0, "Vzz_axis": "along c"}}}, "structure": {"cell": {"a": 4.175, "c": 10.524}, "sites": [["Eu", "2a", 0, 0, 0], ["Ir", "4d", 0, 0.5, 0.25], ["Ge", "4e", 0, 0, 0.3735]], "relaxed_in": "r²SCAN", "starting_structure": "a calculated one from the Materials Project"}, "ground_state": {"method": "r²SCAN", "program": "dft", "energy_above_hull_meV_per_atom": 0, "magnetic_order": "ferromagnetic", "kind_of_order_is_decided_in_this_method": false}, "notes_on_the_results": {"notes": ["No hyperfine field is given, since in our tests at Eu and Gd its contact part was 3 to 8 times the whole measured field.", "The remaining notes are on the crystal's structure and ground state.", "Learned potentials relaxed some other structures of this formula and put them higher, and DFT didn't calculate them, so one may still be lower.", "The magnetic order is undecided, since the lowest states are too close to rank with confidence.", "Spin–orbit coupling takes the ground state's density of states at the Fermi level from 0.47 to 0.59 per eV per atom."]}, "run_times": {"this_property": ["r²SCAN single point with electric field gradients (5 atoms, 4,608 k-points, spin-polarised): 49 s on 16 vCPUs (AMD EPYC).", "r²SCAN single point with electric field gradients (5 atoms, 2,025 k-points, spin-polarised): 58 s on 4 vCPUs (AMD EPYC).", "Together these used 17 vCPU-minutes."]}}